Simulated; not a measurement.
{"film": "Rh", "face": "Rh(111)", "precursor": "Rh(EtCp)(chd)", "co_reactants": ["N2O"], "abbreviations": {"EtCpH": "1-ethylcyclopentadiene, C7H10", "EtCp": "ethylcyclopentadienyl, C7H9", "chd": "1,3-cyclohexadiene, C6H8", "C6H6": "benzene, C6H6"}, "about": "A calculated cycle of thermal atomic layer deposition (ALD), in growth on one face of the film itself, so it says nothing of nucleation on another material. Its values are calculated, and use a measurement only where they say so. The precursor and the process may never have been tried, and volatility wasn't calculated. * marks an adsorbed species, (g) a gas and (s) a solid. Formulas show which atoms are joined, and no multiple bonds.", "caveat": "In rev-vdW-DF2's tests of this slab with Cl, CO and an adatom, a finer k-mesh than the energies' moved an energy of adsorption by up to 0.01 eV (0.6%), a wider cell (where the site was the same) by 0.04 eV (2.1%), and more held layers by 0.06 eV (3.0%), where the percentages are of those energies' mean size. The clean slab has no moment in rev-vdW-DF2, but r²SCAN+rVV10 has a magnetic state that is 3 meV an atom lower, which isn't used.", "series": ["Thermal ALD on Rh(111) with N2O, in which the metal's precursor changes", "Thermal ALD on Rh(111) from Rh(EtCp)(chd), in which the co-reactant changes", "Thermal ALD from Rh(EtCp)(chd) and N2O, in which the film or its face changes"], "conditions": "Rh(EtCp)(chd) at 10 Pa for 2 s, then N2O at 100 Pa for 10 s, each followed by 5 s in vacuum.", "method": {"slab": "The slab was cut from the crystal at rev-vdW-DF2's lattice (a = 3.811 Å), and is 6.6 Å thick, with its lowest 50% of atoms held.", "dft": "Plane-wave PAW DFT in our DFT code. Each adsorbed fragment and each step was calculated alone on a slab about 11 to 14 Å wide. Learned potentials proposed poses and paths, and rev-vdW-DF2 gave the structures and the adsorbates' harmonic vibrations. r²SCAN+rVV10, optB88-vdW and RPBE are single points on those. optB88-vdW is close kin to rev-vdW-DF2, so their agreement shows little. RPBE has no dispersion, and can leave a molecule unbound on those structures, which acts as a false barrier to its landing, so its kinetics means little for bulky precursors.", "network": "The steps were listed by rule: the loss of each ligand, the scissions of small fragments, chosen transfers of H and of ligands, and the ways to volatile products. A step outside that list may be faster. A metal complex or silane that any of our cycles doses is taken only in the pose in which it lands, even where a step makes it on the face. Some have a form that is lower by 0.2 to about 2 eV, so such a step can be far too slow. A larger ligand breaks down only by the one or two routes that a rough search with the learned potential PET-MAD found easiest, and takes H in one order. That choice matters: for one Ru precursor, adding other cycles' carbon fragments cut the growth 7 to 600 times, and the precursor's own deposition thousands of times.", "rates": "Harmonic transition-state theory, on the adsorbates' own modes less a saddle's lowest, with those under 50 cm⁻¹ raised to that, and ideal gases with their full entropy. There's no tunnelling, and equivalent paths count once. Diffusion and a molecule's landing in its adsorbed state are assumed to have no barrier. An atom joins or leaves a solid, with no barrier, as a bare adatom. On a flat face a lone one usually lies well above the solid, so the last ligand may leave more easily at a real step or island. A metal atom can also do so with one of the face's O, as at a kink, and in a further run with one halogen. Either can give etching, which may or may not be real. Where DFT's layers of a compound film's own elements, or of Al or Zn, gather into islands, atoms also pass straight between those and the solids, which can speed etching as well as growth, though a step's values are a lone adatom's. Other atoms first have to leave theirs.", "simulation": "Our own mean-field rate equations, with 15 sites a nm² and nothing fitted to measurements, ran from the clean face for up to 100 cycles. Residues can go on building up for thousands, so even a growth that isn't marked as still changing may later fall, or stop. By-products never return, one with a metal, Si or B but no C or H leaves no faster than its vapour pressure in that functional allows (where it isn't also a reactant, and the calculated solids and 100 Pa of O2 can make it up; RPBE's is often many powers of ten above the others', and can give false etching), and the face keeps its structure. In a cycle, residues stay on top and block the face, and a solid that their chemical potentials favour is only noted. The precursor was also run by itself, on the steps that all its cycles on this face share, and once more with its metal's carbides, nitrides, oxides and phosphides free to grow and one atomic layer of the film within reach. Any carbon of its own can also become graphite, with no barrier, in a third such run, and in no other. In those three its own O, and its N except on a nitride, are crowded as its other fragments are. No other solid has a surface of its own, so the model can miss the growth of an oxide that ends a real window. The cycles ended sooner only where they repeated exactly, or were very slow to integrate. Any others are marked as still changing if their deposit varied by over 5% plus 0.005 atoms a nm² in the last 30, unless they swing. A swing's mean can depend on the time steps. Bare foreign adatoms that are under 1e-20 a site name no solid, unless the face also holds islands of them, or bare carbon chains.", "crowding": "A fragment's binding weakens as in DFT's layers of it, or of one with the same two or more atoms other than H, and steeply beyond the densest, which a small cell can make too sharp for a large ligand. Any other, and NH3, is raised by the layer's spreading pressure times its van der Waals footprint, and if it's volatile by at most its binding. Any attraction in DFT's layers is left out, unless single atoms gather into islands. A gas with a calculated vapour pressure counts as volatile above 1e-4 Pa, a sharp switch that can itself start or stop the growth. Only this cycle's own layers lend their curves, so another cycle on this face may crowd the same fragment differently. A molecule that may lie on top of the layer takes almost no room, so one that evaporates slowly can pile up past a layer. A metal complex's saddle is raised as its reactants are, and any other by the mean of its two sides. There are no hydrogen bonds between unlike species, so NH3 and H2O are hindered too much. In 5678 of our rev-vdW-DF2 calculations of a fragment or a saddle in a layer of another, made after this rule was chosen, the mean rise was 0.52 eV, and 0.80 eV by this rule, whose mean error was 0.50 eV (77% of the rises' mean size). 40% of those layers were of O, CO, Cl or F, and 75% on pure metals. A full layer can jam, since a step's products need their whole size in it, which can give a false lack of growth. Growth can be very sensitive to those sizes: making one residue 7% smaller cut one cycle's a hundredfold, and giving fragments that differ only in H their own sizes, in place of one, moved some onsets by over 200 K, in several functionals alike. The model also assumes that H crowds only H, that bare metal atoms crowd only each other, that a co-reactant's own O, N, halogen, Si, B, Al or Zn species crowd only each other (but for O beside a halide or oxide precursor), and that all the rest crowd each other. In DFT's layers those groups do crowd each other. The assumption stands in for a real layer's defects and for reactions on top of it, so the groups' amounts can add up to more than a real face holds. One further run has a single group. Where a layer was calculated in two cells, and its lone fragment binds more strongly in the wider one than in the narrower, that gain is left out, as is any smaller repulsion."}, "checks_against_measurements": ["This model missed our pass mark against published processes (70% of each outcome right, and temperatures within 50 K, better than guessing their median and 75% in order). So did an earlier version, whose cases guided its changes. It ran at its own doses, on flat faces, and is fitted to no case, but wasn't built blind to any. Growth counted, self-limited or not, at any temperature that the paper tried, unless one foreign solid stayed favoured. The figures are rev-vdW-DF2's. Its new cases are too few for a pass. Of 6 processes that grew the metal, it grew it in 3, but all of those are just old cases with one more dose. In 6 that grew an oxide or a nitride, it grew no metal, but nothing else either. For 7 precursors, its temperatures of decomposition were a mean 219 K from the published ones (42% of the absolute temperature; +162 K with its sign), or 120 K (23%; +40 K) if their carbon can become graphite, against 85 K for guessing their median. Many of the published ones are only upper bounds, and one is disputed. On the old cases, which are no test of the changes, it grew the metal in 19 of the 24 that did (RPBE in 4, and rev-vdW-DF2 in 2 if every adsorbate crowds every other), and wrongly in 3 of the 11 that didn't. It was off by 78 K (16%; +58 K) in 18 lowest reported temperatures of growth, against 47 K for guessing, and by 267 K (50%; +255 K) in 8 of decomposition, or 126 K (24%; +37 K) with graphite, against 86 K. Temperatures outside 50 to 650 °C count as those ends, and without graphite 9 of the 15 precursors didn't decompose below 650 °C. Most of the processes that grew the metal burn the ligands of Ru, Rh or Ir, and none confirms the model's growth from a chloride, or of a silicide or an aluminide.", "Against the tabulated enthalpies of 26 whole reactions of 12 precursors (halides, carbonyls and RuO₄), for each molecule of precursor, the mean absolute error was 1.57 eV (47% of the mean size) in rev-vdW-DF2, 1.59 (47%) in r²SCAN+rVV10, 1.94 (57%) in optB88-vdW and 1.76 (52%) in RPBE. Every one was too far uphill in every method, so the methods' spread doesn't show this error. VASP repeated three of them in all but RPBE, and was a further 0.05 to 0.36 eV uphill (2% to 13% of the error). In rev-vdW-DF2, 93 differences between them of over 0.3 eV (5.1 on average) were 15% off, and 95% had the right sign. So rev-vdW-DF2 missed our pass mark (0.5 eV and 15%). For 3 that burn two precursors' ligands, the mean absolute error was 5.53 eV (8.9% of the mean size) in rev-vdW-DF2, 4.46 (7.1%) in r²SCAN+rVV10, 5.67 (9.1%) in optB88-vdW and 4.88 (7.8%) in RPBE. So rev-vdW-DF2 missed our pass mark (the same).", "Against 15 barriers of small molecules on Ru, Rh, Ir and NiAl, derived from measurements (three are those of functionals that match molecular beams, one of them RPBE), the mean absolute error was 0.41 eV (46% of the mean size) in rev-vdW-DF2, 0.50 (55%) in r²SCAN+rVV10, 0.35 (39%) in optB88-vdW and 0.16 (18%) in RPBE. On average rev-vdW-DF2 put the 7 from the gas 0.56 eV (77%) too low, the 5 splittings on the surface 0.29 eV (31%) too low and the 3 recombinations 0.28 eV (22%) too high. In rev-vdW-DF2, 29 differences between them of over 0.2 eV (0.87 on average) were 58% off, and 86% had the right sign. So rev-vdW-DF2 missed our pass mark (0.2 eV and 25%, with differences under 50% off and 85% right in sign). RPBE met it. Trends between faces are barely tested. No measured case had a halogen, a precursor or a large ligand, or was on Mo or a silicide.", "Against 9 binding energies of H, O and small molecules on Ru, Rh and Ir, derived from measurements, the mean absolute error was 0.33 eV (29% of the mean size) in rev-vdW-DF2, 0.49 (43%) in r²SCAN+rVV10, 0.33 (29%) in optB88-vdW and 0.29 (25%) in RPBE. In rev-vdW-DF2, all of them were too strong. RPBE's error is mostly that of NH₃ and two alkanes, which it binds too weakly or not at all. In rev-vdW-DF2, 7 differences between them of over 0.2 eV (0.61 on average) were 25% off, and 100% had the right sign. So rev-vdW-DF2 missed our pass mark (0.2 eV and 25%, with differences under 50% off and 85% right in sign). Trends between faces are barely tested. No measured case had a halogen, a precursor or a large ligand, or was on Mo or a compound."], "this_network": {"fragments": 132, "steps": {"with a saddle": 222, "with an estimated top": 5, "left out for want of a value": 1}, "layers": 18, "left_out": ["CH2* + O* → CH* + OH*"]}, "how_steps_are_given": "Each functional's list is the reaction energy and the barrier (electronic, in eV), and log10 of the rate constant per second at 200, 300 and 400 °C. All are for the bare face, and count from reactants that lie apart, so crowding changes them. A rate is the constant times each reactant's coverage, and a landing's is for one site at its dose's pressure. The bonds and the prefactor are rev-vdW-DF2's, and the prefactor goes with the electronic barrier at 300 °C. The lists of fastest steps rank only scissions, chosen transfers and desorption, and not additions or most other reverse steps, which may be faster.", "cycle": {"simulation": "rev-vdW-DF2's at 350 °C", "outcome": "self-limited growth", "its last cycle's balance for each Rh atom, to two figures, without traces but with side reactions, which an endless supply of gas can make huge": "Rh(EtCp)(chd)(g) + 23 N2O(g) → Rh(s) + 0.4 C6H6(g) + 9.2 CO2(g) + 0.23 HCN(g) + 1.1 CO(g) + 4.3 H2(g) + 22 N2(g) + 0.28 NO(g) + 2.9 H2O(g)", "route": "One closed route along that cycle's net flows, for one unit of Rh. Others run beside it, so its net reaction needn't be the balance.", "net": {"reaction": "Rh(EtCp)(chd)(g) + 57/2 N2O(g) → Rh(s) + 13 CO2(g) + 6 H2(g) + 57/2 N2(g) + 5/2 H2O(g)", "electronic energy, and free energy at 200, 300 and 400 °C with each gas at 1 bar, in eV": {"rev-vdW-DF2": [-64.94, -81.32, -84.25, -87.24], "r²SCAN+rVV10": [-67.75, -84.14, -87.07, -90.06], "optB88-vdW": [-67.68, -84.07, -86.99, -89.99], "RPBE": [-67.74, -84.12, -87.05, -90.04]}, "agreement": "The functionals agree on the sign at 300 °C, where they differ by up to 2.82 eV, or 3% of its mean size.", "by_other_methods": {"about": "Enthalpy at 298 K, partly from measurement. The gases and the solid's free atoms are in each method, in Gaussians, with rev-vdW-DF2's vibrations. The atoms condense by their elements' measured enthalpies of sublimation (CRC Handbook, 2000), and a compound forms from its elements in rev-vdW-DF2. It has no spin–orbit coupling, whose lowering of a heavy atom would put deposition further downhill. No rate or simulation uses it. Against the tabulated enthalpies of 12 reductions of gaseous halides and oxides by H₂, the mean absolute error was 0.46 eV (20% of the mean size) in ωB97M-V, 0.55 (23%) in ωB97M(2) and 0.35 (15%) in CCSD(T). So ωB97M-V missed our pass mark (0.5 eV and 15%). On the 26 reactions by which the slabs' methods were checked, the mean absolute error was 0.72 eV (21% of the mean size) in ωB97M-V, 0.85 (25%) in ωB97M(2) and 0.32 (9.4%) in CCSD(T). On the 3 that burn ligands, the mean absolute error was 1.68 eV (2.7% of the mean size) in ωB97M-V, 1.68 (2.7%) in ωB97M(2) and 0.32 (2.1%) in CCSD(T) (on the 1 that gave a value). No scored case had Rh or Ir.", "enthalpy_at_25_°C_eV": {"CCSD(T)": -86.38, "ωB97M-V": -86.54, "ωB97M(2)": -85.02}}}, "doses": [{"dose": "Rh(EtCp)(chd)", "sum": "Rh(EtCp)(chd)(g) + 4 O* → Rh(s) + CCHCHC(C)CHC* + CCHCHC* + 2 CO2(g) + 6 H2(g)", "steps": [{"step": "Rh(EtCp)(chd)(g) → Rh(EtCp)(chd)*", "rev-vdW-DF2": [-1.5, 0.0, 3.7, 3.6, 3.6], "r²SCAN+rVV10": [-1.91, 0.0, 3.7, 3.6, 3.6], "optB88-vdW": [-1.52, 0.0, 3.7, 3.6, 3.6], "RPBE": [0.54, 0.54, -6.9, -5.8, -5.0]}, {"step": "Rh(EtCp)(chd)* → Rh(cyclo[C(CHCH3)CHCHCHCH])(chd)* + H*", "rev-vdW-DF2": [-2.14, 0.36, 10.4, 10.8, 11.2], "r²SCAN+rVV10": [-2.43, 0.32, 10.8, 11.2, 11.5], "optB88-vdW": [-2.07, 0.45, 9.4, 10.1, 10.5], "RPBE": [-0.86, 0.55, 8.3, 9.1, 9.7], "bonds_at_the_saddle": "C–H 1.43 Å", "log10_prefactor": 14.0}, {"step": "Rh(cyclo[C(CHCH3)CHCHCHCH])(chd)* → Rh(chd)* + cyclo[C(CHCH3)CHCHCHCH]*", "rev-vdW-DF2": [-0.38, 6.9, 8.1, 8.9], "r²SCAN+rVV10": [-0.34, 0.6, 6.9, 8.1, 8.9], "optB88-vdW": [-0.37, 0.62, 6.8, 8.0, 8.8], "RPBE": [-1.04, 0.57, 7.3, 8.4, 9.1], "bonds_at_the_saddle": "Rh–C 3.06 Å", "log10_prefactor": 13.4}, {"step": "Rh(chd)* → Rh(cyclo[CH2CHCHCHCHCH])* + H*", "rev-vdW-DF2": [-0.45, 0.58, 6.8, 7.7, 8.3], "r²SCAN+rVV10": [-0.64, 0.51, 7.5, 8.3, 8.8], "optB88-vdW": [-0.33, 0.63, 6.2, 7.2, 7.9], "RPBE": [0.3, 1.04, 1.8, 3.5, 4.8], "bonds_at_the_saddle": "C–H 1.18 Å", "log10_prefactor": 12.7}, {"step": "Rh(cyclo[CH2CHCHCHCHCH])* → Rh* + cyclo[CH2CHCHCHCHCH]*", "note": "Its top is the highest of several saddles.", "rev-vdW-DF2": [-0.04, 0.8, 4.4, 5.8, 6.9], "r²SCAN+rVV10": [-0.05, 0.88, 3.5, 5.1, 6.2], "optB88-vdW": [-0.01, 0.79, 4.4, 5.9, 6.9], "RPBE": [0.1, 0.73, 5.1, 6.4, 7.3], "bonds_at_the_saddle": "Rh–C 2.10 Å", "log10_prefactor": 12.8}, {"step": "cyclo[C(CHCH3)CHCHCHCH]* → cyclo[C(CHCH2)CHCHCHCH]* + H*", "rev-vdW-DF2": [-0.15, 0.6, 7.4, 8.3, 9.0], "r²SCAN+rVV10": [-0.24, 0.57, 7.7, 8.6, 9.2], "optB88-vdW": [-0.04, 0.71, 6.2, 7.4, 8.2], "RPBE": [0.04, 0.75, 5.9, 7.1, 7.9], "bonds_at_the_saddle": "C–H 1.34 Å", "log10_prefactor": 13.6}, {"step": "cyclo[C(CHCH2)CHCHCHCH]* → cyclo[C(CHCH)CHCHCHCH]* + H*", "rev-vdW-DF2": [0.0, 0.54, 8.7, 9.5, 10.0], "r²SCAN+rVV10": [-0.07, 0.51, 9.0, 9.7, 10.2], "optB88-vdW": [0.11, 0.64, 7.6, 8.5, 9.2], "RPBE": [0.12, 0.66, 7.4, 8.4, 9.1], "bonds_at_the_saddle": "C–H 1.61 Å", "log10_prefactor": 14.2}, {"step": "cyclo[C(CHCH)CHCHCHCH]* → cyclo[C(CHC)CHCHCHCH]* + H*", "rev-vdW-DF2": [0.0, 0.55, 8.5, 9.3, 9.9], "r²SCAN+rVV10": [-0.05, 0.56, 8.4, 9.3, 9.9], "optB88-vdW": [0.05, 0.62, 7.8, 8.8, 9.4], "RPBE": [0.02, 0.59, 8.0, 9.0, 9.6], "bonds_at_the_saddle": "C–H 1.59 Å", "log10_prefactor": 14.2}, {"step": "cyclo[C(CHC)CHCHCHCH]* → CHCHCHC(CH)CHC*", "rev-vdW-DF2": [0.55, 1.17, 0.9, 3.0, 4.5], "r²SCAN+rVV10": [0.51, 1.19, 0.7, 2.8, 4.3], "optB88-vdW": [0.66, 1.26, -0.1, 2.2, 3.8], "RPBE": [0.67, 1.26, -0.1, 2.2, 3.8], "bonds_at_the_saddle": "C–C 1.99 Å", "log10_prefactor": 13.3}, {"step": "CHCHCHC(CH)CHC* → CCHCHC(CH)CHC* + H*", "rev-vdW-DF2": [-0.14, 0.44, 9.7, 10.4, 10.8], "r²SCAN+rVV10": [-0.21, 0.41, 10.0, 10.6, 11.0], "optB88-vdW": [-0.07, 0.51, 9.0, 9.8, 10.3], "RPBE": [-0.1, 0.49, 9.2, 9.9, 10.5], "bonds_at_the_saddle": "C–H 1.59 Å", "log10_prefactor": 14.2}, {"step": "cyclo[CH2CHCHCHCHCH]* → C6H6* + H*", "rev-vdW-DF2": [-0.6, 0.34, 10.4, 10.8, 11.2], "r²SCAN+rVV10": [-0.66, 0.33, 10.4, 10.9, 11.2], "optB88-vdW": [-0.53, 0.43, 9.5, 10.1, 10.5], "RPBE": [-0.47, 0.44, 9.3, 10.0, 10.4], "bonds_at_the_saddle": "C–H 1.51 Å", "log10_prefactor": 13.8}, {"step": "CCHCHC(CH)CHC* → CCHCHC(C)CHC* + H*", "rev-vdW-DF2": [-0.15, 0.42, 10.3, 10.9, 11.3], "r²SCAN+rVV10": [-0.17, 0.44, 10.0, 10.7, 11.1], "optB88-vdW": [-0.15, 0.42, 10.2, 10.8, 11.3], "RPBE": [-0.29, 0.3, 11.5, 11.9, 12.2], "bonds_at_the_saddle": "C–H 1.59 Å", "log10_prefactor": 14.6}, {"step": "C6H6* → cyclo[CCHCHCHCHCH]* + H*", "rev-vdW-DF2": [0.63, 1.13, 3.0, 4.9, 6.2], "r²SCAN+rVV10": [0.56, 1.11, 3.2, 5.1, 6.4], "optB88-vdW": [0.72, 1.22, 2.1, 4.1, 5.5], "RPBE": [0.7, 1.21, 2.2, 4.2, 5.6], "bonds_at_the_saddle": "C–H 1.72 Å", "log10_prefactor": 14.8}, {"step": "cyclo[CCHCHCHCHCH]* → cyclo[CCCHCHCHCH]* + H*", "rev-vdW-DF2": [0.38, 1.03, 4.0, 5.8, 7.1], "r²SCAN+rVV10": [0.47, 1.14, 2.8, 4.8, 6.2], "optB88-vdW": [0.28, 0.94, 5.0, 6.6, 7.8], "RPBE": [-0.12, 0.56, 9.0, 9.9, 10.6], "bonds_at_the_saddle": "C–H 1.47 Å", "log10_prefactor": 14.8}, {"step": "cyclo[CCCHCHCHCH]* → CCHCHCHCHC*", "rev-vdW-DF2": [-0.56, 0.77, 5.6, 6.9, 7.9], "r²SCAN+rVV10": [-0.77, 0.78, 5.4, 6.8, 7.8], "optB88-vdW": [-0.36, 0.84, 4.8, 6.3, 7.3], "RPBE": [-0.05, 0.8, 5.2, 6.6, 7.6], "bonds_at_the_saddle": "C–C 1.95 Å", "log10_prefactor": 13.7}, {"step": "CCHCHCHCHC* → CCHCHCCHC* + H*", "rev-vdW-DF2": [0.15, 0.88, 6.1, 7.5, 8.4], "r²SCAN+rVV10": [0.08, 0.96, 5.3, 6.8, 7.8], "optB88-vdW": [0.28, 0.93, 5.6, 7.1, 8.1], "RPBE": [0.29, 0.82, 6.7, 8.0, 8.9], "bonds_at_the_saddle": "C–H 1.54 Å", "log10_prefactor": 15.2}, {"step": "Rh* → Rh(s)", "reaction_energy_eV": {"rev-vdW-DF2": -1.55, "r²SCAN+rVV10": -1.62, "optB88-vdW": -1.47, "RPBE": -1.36}}, {"step": "CCHCHCCHC* + O* → CCHCHC(O)CHC*", "times": "2", "rev-vdW-DF2": [0.36, 1.25, 0.0, 2.3, 4.0], "r²SCAN+rVV10": [0.38, 1.45, -2.2, 0.5, 2.4], "optB88-vdW": [0.33, 1.14, 1.1, 3.2, 4.8], "RPBE": [0.3, 1.11, 1.4, 3.5, 4.9], "bonds_at_the_saddle": "C–O 2.02 Å", "log10_prefactor": 13.2}, {"step": "CCHCHC(O)CHC* → CCHCO* + CHCHC*", "times": "2", "rev-vdW-DF2": [0.11, 0.86, 4.7, 6.3, 7.4], "r²SCAN+rVV10": [0.06, 0.98, 3.4, 5.2, 6.5], "optB88-vdW": [0.14, 0.84, 5.0, 6.5, 7.6], "RPBE": [0.04, 0.66, 6.9, 8.1, 8.9], "bonds_at_the_saddle": "C–C 1.93 Å", "log10_prefactor": 13.9}, {"step": "CCHCO* → CHC* + CO*", "times": "2", "rev-vdW-DF2": [0.63, 8.0, 9.1, 9.9], "r²SCAN+rVV10": [-0.65, 0.71, 7.1, 8.4, 9.3], "optB88-vdW": [-0.57, 0.55, 8.8, 9.8, 10.5], "RPBE": [-0.71, 0.41, 10.3, 11.0, 11.6], "bonds_at_the_saddle": "C–C 2.02 Å", "log10_prefactor": 14.7}, {"step": "CHC* → CH* + C*", "rev-vdW-DF2": [-0.45, 0.87, 3.6, 5.2, 6.3], "r²SCAN+rVV10": [-0.57, 0.85, 3.9, 5.4, 6.5], "optB88-vdW": [-0.45, 0.86, 3.7, 5.2, 6.3], "RPBE": [-0.42, 0.87, 3.6, 5.1, 6.3], "bonds_at_the_saddle": "C–C 2.29 Å", "log10_prefactor": 12.8}, {"step": "CO* + O* → CO2*", "times": "2", "rev-vdW-DF2": [0.95, 1.43, -2.1, 0.6, 2.5], "r²SCAN+rVV10": [1.12, 1.54, -3.2, -0.3, 1.7], "optB88-vdW": [0.86, 1.39, -1.6, 1.0, 2.9], "RPBE": [0.38, 1.36, -1.2, 1.3, 3.1], "bonds_at_the_saddle": "O–C 1.78 Å", "log10_prefactor": 13.2}, {"step": "CO2* → CO2(g)", "times": "2", "rev-vdW-DF2": [0.17, 0.17, 12.3, 12.4, 12.5], "r²SCAN+rVV10": [0.27, 0.27, 11.3, 11.6, 11.8], "optB88-vdW": [0.23, 0.23, 11.7, 11.9, 12.1], "RPBE": [-0.11, 0.0, 13.0, 13.1, 13.1], "log10_prefactor": 14.0}, {"step": "CH* → C* + H*", "rev-vdW-DF2": [0.28, 1.03, 3.5, 5.2, 6.4], "r²SCAN+rVV10": [0.17, 0.98, 3.9, 5.6, 6.8], "optB88-vdW": [0.35, 1.09, 2.8, 4.6, 5.9], "RPBE": [0.37, 1.1, 2.7, 4.5, 5.9], "bonds_at_the_saddle": "C–H 1.61 Å", "log10_prefactor": 14.2}, {"step": "CHCHC* + C* → CCHCHC*", "times": "2", "rev-vdW-DF2": [-0.54, 0.99, 2.3, 4.2, 5.5], "r²SCAN+rVV10": [-0.39, 1.15, 0.7, 2.8, 4.3], "optB88-vdW": [-0.56, 1.0, 2.2, 4.1, 5.4], "RPBE": [-0.59, 0.99, 2.4, 4.2, 5.5], "bonds_at_the_saddle": "C–C 2.08 Å", "log10_prefactor": 12.9}, {"step": "CCHCHC* + CHC* → CCHCHCCHC*", "rev-vdW-DF2": [-0.28, 1.18, 0.5, 2.7, 4.2], "r²SCAN+rVV10": [-0.19, 1.28, -0.6, 1.8, 3.5], "optB88-vdW": [-0.33, 1.18, 0.5, 2.7, 4.3], "RPBE": [-0.28, 1.21, 0.1, 2.4, 4.0], "bonds_at_the_saddle": "C–C 1.95 Å", "log10_prefactor": 13.1}, {"step": "2 H* → H2*, with no saddle by assumption", "times": "6", "note": "Many starts of H2* fell apart as they relaxed on the learned potential PET-MAD, so the simulation lets it split and rejoin with no saddle, beside any path that has one. DFT didn't test that.", "reaction_energy_eV": {"rev-vdW-DF2": 0.57, "r²SCAN+rVV10": 0.62, "optB88-vdW": 0.53, "RPBE": 0.53}}, {"step": "H2* → H2(g)", "times": "6", "rev-vdW-DF2": [0.47, 0.47, 9.4, 10.2, 10.7], "r²SCAN+rVV10": [0.65, 0.65, 7.4, 8.6, 9.3], "optB88-vdW": [0.39, 0.39, 10.3, 10.9, 11.3], "RPBE": [0.22, 0.22, 12.0, 12.3, 12.6], "log10_prefactor": 14.3}]}, {"dose": "N2O", "sum": "CCHCHC(C)CHC* + CCHCHC* + 57/2 N2O(g) → 11 CO2(g) + 57/2 N2(g) + 5/2 H2O(g) + 4 O*", "steps": [{"step": "CCHCHC(C)CHC* → CCHCHCCHC* + C*", "rev-vdW-DF2": [0.17, 1.19, 0.7, 2.9, 4.4], "r²SCAN+rVV10": [-0.02, 1.19, 0.7, 2.8, 4.4], "optB88-vdW": [0.27, 1.19, 0.7, 2.9, 4.4], "RPBE": [0.36, 1.22, 0.4, 2.6, 4.1], "bonds_at_the_saddle": "C–C 2.33 Å", "log10_prefactor": 13.3}, {"step": "N2O(g) → N2O*", "times": "57/2", "rev-vdW-DF2": [-0.6, 0.0, 5.1, 5.0, 5.0], "r²SCAN+rVV10": [-0.79, 0.0, 5.1, 5.0, 5.0], "optB88-vdW": [-0.57, 0.0, 5.1, 5.0, 5.0], "RPBE": [0.22, 0.22, -0.8, -0.3, 0.1]}, {"step": "N2O* → N2* + O*", "times": "57/2", "rev-vdW-DF2": [-2.52, 0.21, 11.7, 12.1, 12.3], "r²SCAN+rVV10": [-2.7, 0.24, 11.3, 11.8, 12.1], "optB88-vdW": [-2.65, 0.1, 12.8, 13.0, 13.1], "RPBE": [-2.58, 0.17, 12.1, 12.4, 12.6], "bonds_at_the_saddle": "N–O 1.54 Å", "log10_prefactor": 13.9}, {"step": "N2* → N2(g)", "times": "57/2", "rev-vdW-DF2": [0.64, 0.64, 9.1, 10.1, 10.8], "r²SCAN+rVV10": [0.76, 0.76, 7.8, 9.0, 9.9], "optB88-vdW": [0.63, 0.63, 9.2, 10.2, 10.9], "RPBE": [0.21, 0.21, 13.0, 13.1, 13.1], "log10_prefactor": 15.7}, {"step": "CCHCHCCHC* + O* → CCHCHC(O)CHC*", "values": "as above"}, {"step": "CCHCHC(O)CHC* → CCHCO* + CHCHC*", "values": "as above"}, {"step": "CCHCO* → CHC* + CO*", "values": "as above"}, {"step": "CCHCHC* + O* → CCHCHCO*", "rev-vdW-DF2": [0.0, 1.73, -4.7, -1.5, 0.8], "r²SCAN+rVV10": [0.07, 1.94, -6.9, -3.3, -0.8], "optB88-vdW": [-0.02, 1.65, -3.8, -0.8, 1.4], "RPBE": [-0.1, 1.61, -3.4, -0.4, 1.7], "bonds_at_the_saddle": "C–O 1.89 Å", "log10_prefactor": 13.8}, {"step": "CCHCHCO* → CHCHC* + CO*", "rev-vdW-DF2": [-0.43, 0.87, 4.9, 6.5, 7.6], "r²SCAN+rVV10": [-0.47, 0.92, 4.3, 6.0, 7.2], "optB88-vdW": [-0.42, 0.87, 4.9, 6.5, 7.6], "RPBE": [-0.56, 0.68, 6.9, 8.1, 9.0], "bonds_at_the_saddle": "C–C 1.80 Å", "log10_prefactor": 14.1}, {"step": "CHCHC* → CCHC* + H*", "times": "2", "rev-vdW-DF2": [0.23, 0.75, 6.4, 7.6, 8.4], "r²SCAN+rVV10": [0.19, 0.75, 6.4, 7.6, 8.4], "optB88-vdW": [0.32, 0.84, 5.5, 6.8, 7.8], "RPBE": [0.29, 0.81, 5.8, 7.1, 8.0], "bonds_at_the_saddle": "C–H 1.63 Å", "log10_prefactor": 14.2}, {"step": "CCHC* → CHC* + C*", "times": "2", "rev-vdW-DF2": [-0.02, 1.13, 2.1, 4.2, 5.6], "r²SCAN+rVV10": [-0.18, 1.13, 2.2, 4.2, 5.6], "optB88-vdW": [0.04, 1.13, 2.2, 4.2, 5.6], "RPBE": [0.07, 1.18, 1.6, 3.7, 5.2], "bonds_at_the_saddle": "C–C 2.15 Å", "log10_prefactor": 14.1}, {"step": "CHC* → CH* + C*", "times": "3", "values": "as above"}, {"step": "CH* → C* + H*", "times": "3", "values": "as above"}, {"step": "C* + O* → CO*", "times": "9", "rev-vdW-DF2": [-0.96, 1.84, -6.1, -2.7, -0.3], "r²SCAN+rVV10": [-0.79, 2.03, -8.2, -4.4, -1.8], "optB88-vdW": [-1.0, 1.84, -6.1, -2.7, -0.3], "RPBE": [-1.24, 1.8, -5.7, -2.4, 0.0], "bonds_at_the_saddle": "C–O 1.86 Å", "log10_prefactor": 13.5}, {"step": "CO* + O* → CO2*", "times": "11", "values": "as above"}, {"step": "CO2* → CO2(g)", "times": "11", "values": "as above"}, {"step": "H* + O* → OH*", "times": "5", "rev-vdW-DF2": [0.29, 1.29, 0.6, 2.9, 4.5], "r²SCAN+rVV10": [0.29, 1.4, -0.6, 1.9, 3.7], "optB88-vdW": [0.25, 1.3, 0.4, 2.8, 4.4], "RPBE": [0.3, 1.27, 0.8, 3.1, 4.7], "bonds_at_the_saddle": "O–H 1.36 Å", "log10_prefactor": 14.2}, {"step": "2 OH* → H2O* + O*", "times": "5/2", "rev-vdW-DF2": [-0.26, 0.11, 12.1, 12.2, 12.2], "r²SCAN+rVV10": [-0.11, 0.26, 10.5, 10.9, 11.1], "optB88-vdW": [-0.26, 0.11, 12.1, 12.2, 12.2], "RPBE": [-0.53, 0.0, 13.0, 13.1, 13.1], "bonds_at_the_saddle": "O–H 1.32 Å, H–O 1.14 Å", "log10_prefactor": 13.2}, {"step": "H2O* → H2O(g)", "times": "5/2", "rev-vdW-DF2": [0.5, 0.5, 10.1, 10.8, 11.3], "r²SCAN+rVV10": [0.64, 0.64, 8.6, 9.6, 10.2], "optB88-vdW": [0.51, 0.51, 10.0, 10.7, 11.2], "RPBE": [0.08, 0.08, 13.0, 13.1, 13.1], "log10_prefactor": 15.2}]}]}, "competing_reactions": {"fastest_steps_of_each_reactant_and_ligand": {"Rh(EtCp)(chd)*": [{"step": "Rh(EtCp)(chd)* → Rh(cyclo[C(CHCH3)CHCHCHCH])(chd)* + H*", "values": "as above"}, {"step": "Rh(EtCp)(chd)* → Rh(chd)* + (EtCp)*", "note": "Its top isn't a converged saddle, but is held where a learned potential's was.", "rev-vdW-DF2": [-2.06, 0.37, 9.2, 9.7, 10.2], "r²SCAN+rVV10": [-2.21, 0.36, 9.2, 9.8, 10.2], "optB88-vdW": [-2.06, 0.36, 9.2, 9.8, 10.2], "RPBE": [-1.63, 0.64, 6.2, 7.3, 8.1], "log10_prefactor": 13.0}, {"step": "Rh(EtCp)(chd)* → Rh(cyclo[CH2CHCHCHCHCH])(EtCp)* + H*", "rev-vdW-DF2": [-2.26, 0.77, 6.1, 7.3, 8.2], "r²SCAN+rVV10": [-2.59, 0.81, 5.6, 6.9, 7.8], "optB88-vdW": [-2.11, 0.76, 6.1, 7.3, 8.2], "RPBE": [-0.92, 7.7, 8.7, 9.3], "bonds_at_the_saddle": "C–H 1.48 Å", "log10_prefactor": 14.0}, {"step": "Rh(EtCp)(chd)* → Rh(EtCp)(chd)(g)", "rev-vdW-DF2": [1.5, 1.5, 1.8, 4.5, 6.4], "r²SCAN+rVV10": [1.91, 1.91, -2.6, 0.9, 3.3], "optB88-vdW": [1.52, 1.52, 1.6, 4.4, 6.3], "RPBE": [-0.54, 0.0, 13.0, 13.1, 13.1], "log10_prefactor": 17.7}], "N2O*": [{"step": "N2O* → N2* + O*", "values": "as above"}, {"step": "N2O* → N2O(g)", "rev-vdW-DF2": [0.6, 0.6, 10.1, 11.2, 11.9], "r²SCAN+rVV10": [0.79, 0.79, 8.1, 9.5, 10.5], "optB88-vdW": [0.57, 0.57, 10.4, 11.4, 12.1], "RPBE": [-0.22, 0.0, 13.0, 13.1, 13.1], "log10_prefactor": 16.5}, {"step": "N2O* → NO* + N*", "rev-vdW-DF2": [-1.91, 0.2, 10.8, 11.1, 11.3], "r²SCAN+rVV10": [-2.05, 0.16, 11.2, 11.4, 11.6], "optB88-vdW": [-1.86, 0.19, 10.8, 11.1, 11.3], "RPBE": [-1.74, 0.37, 8.9, 9.6, 10.0], "bonds_at_the_saddle": "N–N 1.62 Å", "log10_prefactor": 12.8}], "(EtCp)*": [{"step": "(EtCp)* → cyclo[C(CHCH3)CHCHCHCH]* + H*", "rev-vdW-DF2": [-0.46, 0.34, 10.3, 10.8, 11.2], "r²SCAN+rVV10": [-0.56, 0.31, 10.7, 11.1, 11.4], "optB88-vdW": [-0.39, 0.43, 9.4, 10.1, 10.5], "RPBE": [-0.27, 0.48, 8.9, 9.7, 10.2], "bonds_at_the_saddle": "C–H 1.42 Å", "log10_prefactor": 13.8}, {"step": "(EtCp)* + O* → cyclo[C(CHCH3)CHCHCHCH]* + OH*", "rev-vdW-DF2": [-0.17, 1.08, 2.7, 4.5, 5.8], "r²SCAN+rVV10": [-0.27, 1.16, 1.8, 3.8, 5.2], "optB88-vdW": [-0.14, 1.08, 2.7, 4.5, 5.8], "RPBE": [0.03, 1.02, 3.3, 5.0, 6.2], "bonds_at_the_saddle": "C–H 1.44 Å, H–O 1.14 Å", "log10_prefactor": 14.0}], "chd*": [{"step": "chd* → cyclo[CH2CHCHCHCHCH]* + H*", "rev-vdW-DF2": [-0.62, 0.29, 10.2, 10.7, 11.1], "r²SCAN+rVV10": [-0.73, 0.28, 10.3, 10.8, 11.1], "optB88-vdW": [-0.52, 0.32, 9.9, 10.4, 10.8], "RPBE": [-0.45, 0.31, 10.0, 10.5, 10.9], "bonds_at_the_saddle": "C–H 1.14 Å", "log10_prefactor": 13.3}, {"step": "chd* → chd(g)", "rev-vdW-DF2": [2.4, 2.4, -7.2, -2.7, 0.4], "r²SCAN+rVV10": [2.81, 2.81, -11.5, -6.3, -2.7], "optB88-vdW": [2.3, 2.3, -6.1, -1.9, 1.1], "RPBE": [0.7, 0.7, 11.0, 12.2, 13.1], "log10_prefactor": 18.4}]}, "the_precursor_alone": {"about": "One dose and purge of the precursor on the clean face at 400 °C, in rev-vdW-DF2's simulation.", "gases_given_off_less_taken_up_per_nm2": {"H2(g)": 8.4, "Rh(EtCp)(chd)(g)": -1.6, "C6H6(g)": 0.23, "chd(g)": 0.022}, "left_on_each_nm2": {"CCHCHC(C)CHC*": 2.4, "CCHCHC*": 0.47}, "one_of_its_routes": "Rh(EtCp)(chd)(g) → Rh(s) + C6H6(g) + CCHCHC(C)CHC* + 4 H2(g)", "steps": [{"step": "Rh(EtCp)(chd)(g) → Rh(EtCp)(chd)*", "values": "as above"}, {"step": "Rh(EtCp)(chd)* → Rh(cyclo[C(CHCH3)CHCHCHCH])(chd)* + H*", "values": "as above"}, {"step": "Rh(cyclo[C(CHCH3)CHCHCHCH])(chd)* → Rh(chd)* + cyclo[C(CHCH3)CHCHCHCH]*", "values": "as above"}, {"step": "Rh(chd)* → Rh(cyclo[CH2CHCHCHCHCH])* + H*", "values": "as above"}, {"step": "Rh(cyclo[CH2CHCHCHCHCH])* → Rh* + cyclo[CH2CHCHCHCHCH]*", "values": "as above"}, {"step": "cyclo[C(CHCH3)CHCHCHCH]* → cyclo[C(CHCH2)CHCHCHCH]* + H*", "values": "as above"}, {"step": "cyclo[C(CHCH2)CHCHCHCH]* → cyclo[C(CHCH)CHCHCHCH]* + H*", "values": "as above"}, {"step": "cyclo[C(CHCH)CHCHCHCH]* → cyclo[C(CHC)CHCHCHCH]* + H*", "values": "as above"}, {"step": "cyclo[C(CHC)CHCHCHCH]* → CHCHCHC(CH)CHC*", "values": "as above"}, {"step": "CHCHCHC(CH)CHC* → CCHCHC(CH)CHC* + H*", "values": "as above"}, {"step": "cyclo[CH2CHCHCHCHCH]* → C6H6* + H*", "values": "as above"}, {"step": "CCHCHC(CH)CHC* → CCHCHC(C)CHC* + H*", "values": "as above"}, {"step": "C6H6* → C6H6(g)", "rev-vdW-DF2": [2.39, 2.39, -7.8, -3.4, -0.4], "r²SCAN+rVV10": [2.81, 2.81, -12.3, -7.1, -3.5], "optB88-vdW": [2.21, 2.21, -5.9, -1.8, 1.0], "RPBE": [11.1, 12.2, 13.0], "log10_prefactor": 17.6}, {"step": "2 H* → H2*, with no saddle by assumption", "times": "4", "values": "as above"}, {"step": "H2* → H2(g)", "times": "4", "values": "as above"}, {"step": "Rh* → Rh(s)", "values": "as above"}]}, "by_thermodynamics": {"about": "Each reactant's most favourable overall reaction by itself or with the film, whatever its rate, among the calculated solids and this network's gases, by rev-vdW-DF2's free energy at 300 °C.", "Rh(EtCp)(chd)": {"reaction": "Rh(EtCp)(chd)(g) → Rh(s) + 35/4 C(s) + 17/4 CH4(g)", "electronic energy, and free energy at 200, 300 and 400 °C with each gas at 1 bar, in eV": {"rev-vdW-DF2": [-5.1, -7.24, -7.64, -8.02], "r²SCAN+rVV10": [-5.25, -7.4, -7.79, -8.17], "optB88-vdW": [-5.29, -7.44, -7.83, -8.21], "RPBE": [-4.25, -6.39, -6.79, -7.17]}, "agreement": "The functionals agree on the sign at 300 °C, where they differ by up to 1.04 eV, or 14% of its mean size."}, "N2O": {"reaction": "1/2 Rh(s) + N2O(g) → 1/2 RhO2(s) + N2(g)", "electronic energy, and free energy at 200, 300 and 400 °C with each gas at 1 bar, in eV": {"rev-vdW-DF2": [-1.69, -1.63, -1.61, -1.59], "r²SCAN+rVV10": [-1.93, -1.86, -1.84, -1.83], "optB88-vdW": [-1.89, -1.82, -1.8, -1.79], "RPBE": [-1.31, -1.25, -1.23, -1.21]}, "agreement": "The functionals agree on the sign at 300 °C, where they differ by up to 0.61 eV, or 38% of its mean size."}}, "decomposition_in_the_gas": {"method": "Single points in Gaussian bases in our DFT code, on PBE0-D3(BJ) structures, for the single steps that a search with the learned potential OrbMol-v2 found likeliest. Saddles have transition-state theory's rates, and bonds that break without one a ceiling, from rejoining at every collision. The rates are for 10 Pa of the vapour in 100 Pa of N2, and are forward ones alone, so less is lost where the products rejoin. Surfaces, chains and routes of several steps aren't counted, and can be far faster. Against 5 measured rates of silanes' and aluminium alkyls' eliminations at high pressure, the rates were off by a mean factor of 18.1 in ωB97M-V, 19.8 in PBE0-D3(BJ) and 86.0 in r²SCAN-D4. As free-energy barriers, in ωB97M-V, 8 differences between them of over 0.2 eV (0.68 on average) were 29% off, and 100% had the right sign. So ωB97M-V missed our pass mark (tenfold, with differences under 50% off and 85% right in sign). No transition metal's rate was checked, nor the slowing at low pressure. These rates aren't in the simulation.", "Rh(EtCp)(chd)": {"fastest_at_400_°C": "Rh(EtCp)(chd) → Rh(EtCp) + chd", "doubts": ["A cyclic diene can pass its hydrogens to the metal and on to another ligand, or lose them as H2, in several steps, which the total lacks.", "Some of these results are doubtful; see the notes after them."], "log10 of a ceiling on the calculated channels' forward rate per second at 200, 300 and 400 °C": {"ωB97M-V": [-13.1, -7.1, -2.9], "PBE0-D3(BJ)": [-15.3, -8.9, -4.4], "r²SCAN-D4": [-17.5, -10.7, -6.0], "ωB97M(2)": [-20.3, -13.0, -7.9], "CCSD(T)": [-18.8, -11.8, -6.9]}, "notes_on_the_results": {"doubts": ["The fastest channel, Rh(EtCp)(chd) → Rh(EtCp) + chd, needs a change of spin, so its real rate may be lower by many powers of ten.", "ωB97M-V's energy of Rh(EtCp)(chd) → Rh(EtCp) + chd is 52 kJ/mol below CCSD(T)'s 373 (both electronic), so the main value is unsure."]}}, "N2O": {"fastest_at_400_°C": "N2O → N2 + O", "doubts": ["Some of these results are doubtful; see the notes after them."], "log10 of a ceiling on the calculated channels' forward rate per second at 200, 300 and 400 °C": {"ωB97M-V": [-8.2, -5.2, -3.2], "PBE0-D3(BJ)": [-12.3, -8.5, -5.9], "r²SCAN-D4": [-14.2, -10.2, -7.3], "ωB97M(2)": [-8.5, -5.5, -3.4], "CCSD(T)": [-7.4, -4.6, -2.6]}, "notes_on_the_results": {"doubts": ["The fastest channel, N2O → N2 + O, needs a change of spin, so its real rate may be lower by many powers of ten."]}}}}, "simulated_growth": {"about": "Simulated every 25 °C. Growth is the metal's atoms a nm² in the last cycle, and counts from 0.15. It's unlimited, as in chemical vapour deposition, if it's over 30 or if a dose of the precursor by itself still deposits over a quarter as much after 200 to 1,900 s of it, on the shared steps, which lack any traps or routes that this cycle's add. That deposit may then still be changing, by tenfold or more. What one reactant deposits otherwise is named at about that share, and etching is a net loss of the metal. Such rates assume an endless supply of gas. Self-limited growth needn't be saturated, since the cycle may clear the residues that stop a reactant by itself. A window is where growth is self-limited, the metal's share of the deposit is within 9 at.% of the film's, the precursor doesn't go on depositing with its residues, and no foreign solid is named. One is named only if it's favoured at the end of every dose (in unlimited growth, of the precursor's), among the elements and the incomplete set of compounds, nearly all binary, that were calculated. The face also has to hold over one atom a nm² of each of its foreign elements, even if only in whole ligands, so a solid may be favoured within a window too. Of several, the one that gains most for each of its atoms is named, though another may be more stable. All four functionals put every checked deposition from a halide, a carbonyl or RuO4 too far uphill, by about half of its enthalpy's mean size, so a lack of growth, or etching, may be false even where they agree.", "doubt": "The precursor's carbon has no sink in the model's main runs, so any that stays shuts the face, and limits the growth by assumption. A lack of deposition by the precursor alone, or a window's upper end, is therefore no sign that it's stable. In the other limit, if its carbon can also become graphite with no barrier, which may be too easy, the precursor alone first goes on depositing at 325 °C in rev-vdW-DF2. Only bare C atoms and chains become graphite, so any other fragments can jam the face, and delay that by over 100 K.", "rev-vdW-DF2": {"outcomes": {"50 to 175 °C": "no growth of Rh, with solid C favoured", "200 to 250 °C": "self-limited growth, with solid C favoured", "275 to 650 °C": "self-limited growth"}, "°C": [100, 150, 200, 250, 300, 350, 400], "Rh in a cycle": [0, 0, 0.17, 1.2, 2.2, 2.0, 2.0], "Rh from the precursor alone, with no sink for its carbon": [0, 0, 0, 0, 0, 0, 0], "Rh from the precursor alone, if its residues can form solids, and its carbon graphite, with no barrier": [0, 0, 0, 0.007, 0, 3.3, 6.0], "still_changing_in_the_last_cycle": "225 to 250 °C", "C left in broken ligands by its first dose": [18, 18, 19, 19, 19, 19, 19], "at_175_°C_where_the_cycles_give_no_growth": {"left_on_each_nm2": {"O*": 7.6, "CCHC*": 2.9, "CHCCH*": 0.89, "CCHCHC(C)CHC*": 0.75}, "most_limiting_step": "CHCCH* → CHC* + CH*, in the dose and purge of N2O. Its barrier on the bare face is 1.24 eV. Made ten times faster both ways, it raises the growth a few cycles later from 0.00032 to 0.0012, the most of 45 tried that pile up no residue. Over the last 20 of 200 more cycles the mean growth is 0.0018 with that haste, and 0.00033 without."}}, "r²SCAN+rVV10": {"outcomes": {"50 to 225 °C": "no growth of Rh, with solid C favoured", "250 to 300 °C": "self-limited growth, with solid C favoured", "325 to 650 °C": "self-limited growth"}, "°C": [100, 150, 200, 250, 300, 350, 400], "Rh in a cycle": [0, 0, 0, 0.26, 2.4, 2.6, 2.2], "Rh from the precursor alone, with no sink for its carbon": [0, 0, 0, 0, 0, 0, 0], "Rh from the precursor alone, if its residues can form solids, and its carbon graphite, with no barrier": [0, 0, 0, 0, 0.017, 3.3, 3.7], "C left in broken ligands by its first dose": [19, 20, 20, 20, 20, 20, 20], "at_225_°C_where_the_cycles_give_no_growth": {"left_on_each_nm2": {"O*": 7.9, "CCHC*": 2.9, "CCHCHC(C)CHC*": 1.1, "N*": 0.96}, "most_limiting_step": "None was confirmed. Making CHCCH* → CHC* + CH* ten times faster both ways raises the growth a few cycles later from 0.0025 to 0.0077, the most of 45 tried that pile up no residue, but that gain fades. Over the last 20 of 200 more cycles the mean growth is 0.0033 with that haste, and 0.0026 without. No other step was followed so long."}}, "optB88-vdW": {"outcomes": {"50 to 175 °C": "no growth of Rh, with solid C favoured", "200 to 225 °C": "self-limited growth, with solid C favoured", "250 to 650 °C": "self-limited growth"}, "°C": [100, 150, 200, 250, 300, 350, 400], "Rh in a cycle": [0, 0, 0.76, 2.5, 2.4, 2.3, 2.2], "Rh from the precursor alone, with no sink for its carbon": [0, 0, 0, 0, 0, 0, 0], "Rh from the precursor alone, if its residues can form solids, and its carbon graphite, with no barrier": [0, 0, 0, 0, 0, 3.4, 5.8], "still_changing_in_the_last_cycle": "150 to 175 °C", "earlier_cycles_that_did_grow_where_the_last_doesn't,_if_ten_or_more": {"175 °C": 26}, "C left in broken ligands by its first dose": [18, 18, 18, 18, 18, 18, 18], "at_175_°C_where_the_cycles_give_no_growth": {"left_on_each_nm2": {"O*": 8.6, "CHCCH*": 4.2, "CCHC*": 0.54, "CCHCHC(C)CHC*": 0.17}, "most_limiting_step": "CHCCH* → CHC* + CH*, in the dose and purge of N2O. Its barrier on the bare face is 1.35 eV. Made ten times faster both ways, it raises the growth a few cycles later from 0.0002 to 0.0011, the most of 46 tried that pile up no residue. Over the last 20 of 200 more cycles the mean growth is 0.0018 with that haste, and 0.00022 without."}}, "RPBE": {"outcomes": {"50 to 650 °C": "no growth of Rh"}, "°C": [100, 150, 200, 250, 300, 350, 400], "Rh in a cycle": [0, 0, 0, 0, 0, 0, 0], "Rh from the precursor alone, with no sink for its carbon": [0, 0, 0, 0, 0, 0, 0], "Rh from the precursor alone, if its residues can form solids, and its carbon graphite, with no barrier": [0, 0, 0, 0, 0, 0, 0], "C left in broken ligands by its first dose": [0, 0, 0, 0, 0, 0, 0], "at_400_°C_where_the_cycles_give_no_growth": {"left_on_each_nm2": {"O*": 6.8}}}, "rev-vdW-DF2, if every adsorbate crowds every other": {"50 to 250 °C": "no growth of Rh, with solid C favoured", "275 to 300 °C": "self-limited growth, with solid C favoured", "325 °C": "self-limited growth", "350 to 400 °C": "no growth of Rh, with solid RhO2 favoured", "425 to 650 °C": "self-limited growth"}}, "one_simulated_cycle": {"about": "Cycle 6 of rev-vdW-DF2's simulation at 350 °C, on each nm². Only the largest amounts are given.", "doses": [{"dose": "Rh(EtCp)(chd)", "gases_given_off_less_taken_up": {"H2(g)": 8.2, "CO(g)": 2.2, "H2O(g)": 2.0, "Rh(EtCp)(chd)(g)": -2.0, "CO2(g)": 1.5, "C6H6(g)": 0.78, "HCN(g)": 0.32}, "left_after_its_purge": {"CCHCHC(C)CHC*": 1.4, "CCHCHC*": 1.2, "O*": 1.1, "CCHCHCHCCHC*": 0.33, "C*": 0.21}}, {"dose": "N2O", "gases_given_off_less_taken_up": {"N2O(g)": -45, "N2(g)": 44, "CO2(g)": 17, "H2O(g)": 3.6, "NO(g)": 0.56, "H2(g)": 0.26, "HCN(g)": 0.13}, "left_after_its_purge": {"O*": 8.3, "CN*": 0.32}}]}, "simulated_window_up_to_400_°C": {"rev-vdW-DF2": "275 to 400 °C", "r²SCAN+rVV10": "325 to 400 °C", "optB88-vdW": "250 to 400 °C", "RPBE": "none", "agreement": "The functionals disagree on whether there is one.", "rev-vdW-DF2, if every adsorbate crowds every other": "325 °C", "rev-vdW-DF2, if the steps whose tops weren't found have no barrier": "275 to 400 °C", "what the precursor's own deposition leaves of each window if its carbon can also become graphite with no barrier": {"rev-vdW-DF2": "275 to 300 °C", "r²SCAN+rVV10": "325 °C", "optB88-vdW": "250 to 300 °C"}, "caveat": "Within rev-vdW-DF2's window, a long dose of the precursor by itself favours solid C. It might go on decomposing on that solid, which the model can't show, so a real window may end far lower.", "solids_within_a_cycle": "At 350 °C rev-vdW-DF2 favours solid C after Rh(EtCp)(chd), by 0.73 eV an atom; and RhO2 after N2O, by 0.07 eV an atom. The model keeps such atoms on top, for another dose to remove, so a real film may be less pure, or that solid.", "self-limited growth, without the window's other conditions": {"rev-vdW-DF2": "200 to 400 °C", "r²SCAN+rVV10": "250 to 400 °C", "optB88-vdW": "200 to 400 °C", "RPBE": "none"}}}